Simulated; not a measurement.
{"formula": "YRuO3", "space_group": "Pnma", "property": "magnetic ordering temperature, exchange couplings and magnons", "method": {"name": "r²SCAN fit to collinear orders' energies, with a classical Monte Carlo", "program": "The DFT code and UppASD 6.0.2", "known_error": "On insulators in our tests, it came within a quarter of the measured ordering temperature for 8 of 17, and was mostly too high."}, "notes": ["The couplings are from the energies of collinear orders, with the relaxed crystal held. 20 runs were made, in cells of up to 40 atoms. The k-meshes have 48 to 90 points.", "The Curie–Weiss temperature is much rougher than an ordering temperature, and can have the wrong sign where couplings compete.", "With the same couplings, quantum spins S would have mean-field and Curie–Weiss temperatures (S + 1)/S times as large as these classical ones.", "The remaining notes are on the crystal's structure and ground state.", "r²SCAN can choose the wrong magnetic order, or give one to a crystal that really has none."], "caution": "Some of these results are doubtful; see the notes after them.", "structure": {"cell": {"a": 5.897, "b": 7.504, "c": 5.168}, "sites": [["Y", "4c", 0.0809, 0.25, 0.4678], ["Ru", "4a", 0, 0, 0], ["O", "4c", 0.4403, 0.25, 0.6303], ["O", "8d", 0.1877, 0.5583, 0.6774]], "relaxed_in": "r²SCAN", "starting_structure": "a calculated one from the Materials Cloud three-dimensional crystals database, as copied in the data set Massive Atomic Diversity"}, "values": {"neel_temperature_K": null}, "ground_state": {"method": "r²SCAN", "program": "dft", "energy_above_hull_meV_per_atom": 76, "magnetic_order": "antiferromagnetic"}, "notes_on_the_results": {"notes": ["The fit is too poor for any of the figures below to be given as a value. Such a misfit comes from couplings of more than two spins, from orbitals that are filled differently in different orders, or from longer couplings than could be fitted.", "They are fitted to E = −Σ J e·e over pairs of unit vectors, so a positive J favours parallel spins. There are 7 couplings, out to 6.4 Å, which take in those of longer bonds. Of the couplings, 5 are too small to tell from none, and taken as none. The fit misses the energies by 2.7 meV per spin, where those energies span 39 meV per spin. The spins are Ru 1.0 μB, by the orders' net moments.", "The chief couplings in meV, each with the first atom's number of such neighbours and how their spins lie: Ru–Ru −8.9 (2 at 3.75 Å, opposed), +4.9 (4 at 3.92 Å, parallel).", "All of one atom's couplings add up to: Ru +37.4 meV. In such a sum each counts as positive where it favours this order. In the model, parallel spins lie 18 meV per spin above this order, with the structure held.", "In the model this order is stable against every small turn, so no spiral, canting or other order lies lower.", "In a classical Monte Carlo (UppASD) it orders at 102 K, against 145 K in mean field. The Curie–Weiss temperature is +6.4 K.", "Magnons, by UppASD's linear spin-wave theory without anisotropy: their band is 114 meV wide, and long waves travel at 20 km/s in the fastest direction and 15 in the slowest.", "The remaining notes are on the crystal's structure and ground state.", "Without a U, the gap in r²SCAN of a compound with moments on an open d shell can be several times too narrow.", "The ground state leaves out spin–orbit coupling, which is strong on Ru, and can change or remove the moments, and with them the order and any gap."]}, "run_times": {"this_property": ["r²SCAN single point, 19 runs (spin-polarised): from 20 s (20 atoms, 90 k-points) to 76 s (40 atoms, 54 k-points) on 16 vCPUs, summing to 12 min.", "r²SCAN single point (20 atoms, 90 k-points, spin-polarised): 49 s on 4 vCPUs (Intel Xeon).", "UppASD, classical Heisenberg Monte Carlo temperature scan with the model's ground state and spin waves (4 spins and 12 couplings per cell, supercells of some thousands of spins): 21 s on 16 vCPUs (AMD EPYC).", "Together these used 3.4 vCPU-hours."]}}